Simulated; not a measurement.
{"formula": "CsInO", "space_group": "Cmce", "property": "band gap", "method": {"name": "HSE06, without phonons or spin–orbit coupling, but for the values that name the coupling", "program": "dft", "known_error": "In our tests HSE06 closed several narrow gaps, of up to 0.3 eV, and an optical one of 0.75 eV. A zero can also be false where the real crystal has a lower symmetry."}, "notes": ["The calculation keeps the crystal's symmetry, so it could miss a gap that needs orbitals or charges to order, or atoms to pair.", "The change that spin–orbit coupling makes to the gap is from HSE06 made self-consistent with it."], "caution": "The crystal's structure or ground state is in some doubt; see the notes after the results.", "structure": {"cell": {"a": 5.629, "b": 13.262, "c": 8.433}, "sites": [["Cs", "8f", 0, 0.1764, 0.0911], ["In", "8f", 0, 0.0448, 0.6714], ["O", "8f", 0, 0.1029, 0.4354]], "relaxed_in": "r²SCAN+rVV10", "starting_structure": "a calculated one from the Open Quantum Materials Database"}, "values": {"band_gap_eV": 0.0, "band_gap_with_spin_orbit_eV": 0.0}, "ground_state": {"method": "r²SCAN+rVV10", "program": "dft", "energy_above_hull_meV_per_atom": 0, "band_gap_eV": 0.0, "magnetic_order": "none"}, "notes_on_the_results": {"notes": ["The valence and conduction bands overlap, by at least 0.04 eV.", "With the coupling, the bands touch or nearly do, so any gap is under 0.05 eV.", "The remaining notes are on the crystal's structure and ground state.", "Learned potentials relaxed some other structures of this formula and put them higher, and DFT didn't calculate them, so one may still be lower.", "The ground state's bands, in r²SCAN+rVV10, touch or overlap only slightly, and that functional can close a real gap."]}, "run_times": {"this_property": ["HSE06 single point with band energies (12 atoms, 48 k-points, bands at 9 k-points): 17 s on 16 vCPUs (AMD EPYC).", "r²SCAN+SOC single point with band energies (12 atoms, 96 k-points, with a search for the band edges over many further k-points): 34 s on 16 vCPUs (Intel Xeon).", "HSE06+SOC single point with band energies (12 atoms, 48 k-points, bands at 3 k-points): 2.2 min on 32 vCPUs (Intel Xeon).", "r²SCAN single point (12 atoms, 45 k-points): 11 s on 4 vCPUs (Intel Xeon).", "r²SCAN single point (12 atoms, 300 k-points): 7 s on 16 vCPUs (AMD EPYC).", "r²SCAN single point with band energies, 4 runs (12 atoms, 160 k-points): from 9 s (bands at 31 k-points) to 56 s (bands at 134 k-points) on 16 vCPUs, summing to 89 s.", "Together these used 1.8 vCPU-hours."]}}